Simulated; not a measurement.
{"formula": "Cs2NbF6", "space_group": "C2/m", "property": "dielectric response", "method": {"name": "PBEsol+U (U = 3.5 eV on Nb) perturbation theory, at 0 K, in its magnetic order", "program": "dft", "known_error": "In our tests of PBEsol on magnetic insulators, nearly all with a U, the electronic permittivity was typically 17% above the measured one (17 crystals, whose mean errors ran from 5 to 40%), and the static one typically 15% off, mostly too high, and at worst by about 43% (19, many measured at room temperature), but no tested crystal had a moment on a 4d or 5d metal."}, "notes": ["The indices and the reflectance, at normal incidence, hold well below the gap and above the vibrations, and the polarisability is by Clausius and Mossotti's relation. A single permittivity is a mean over directions, and the single index and the reflectance follow from the mean electronic permittivity. The principal indices are listed lowest first, and the birefringence is their spread.", "Tensors have x along a and y in the plane of a and b, and a Born tensor is that of the atom at its site's listed position, with a row for each direction of the field. An element's sites are numbered in the structure's order.", "The listed frequencies are harmonic, at Γ and transverse, with each degenerate set given once. Stability away from Γ wasn't calculated.", "The remaining notes are on the crystal's structure and ground state.", "r²SCAN can choose the wrong magnetic order, or give one to a crystal that really has none."], "caution": "The crystal's structure or ground state is in some doubt; see the notes after the results.", "values": {"static_permittivity": 8.66, "electronic_permittivity": 2.41, "ionic_permittivity": 6.25, "refractive_index": 1.55, "principal_refractive_indices": [1.535, 1.563, 1.563], "birefringence": 0.028, "reflectance_below_the_gap": 0.047, "electronic_polarisability_Å3_per_formula_unit": 13.1, "static_permittivity_tensor": [[9.15, 0, -0.27], [0, 9.11, 0], [-0.27, 0, 7.73]], "electronic_permittivity_tensor": [[2.44, 0, 0], [0, 2.44, 0], [0, 0, 2.36]], "born_charges_e": [{"site": "Cs", "mean": 1.4, "tensor": [[1.41, 0, -0.01], [0, 1.41, 0], [-0.01, 0, 1.39]]}, {"site": "Nb", "mean": 4.24, "tensor": [[4.56, 0, -0.08], [0, 4.5, 0], [-0.07, 0, 3.65]]}, {"site": "F1", "mean": -1.17, "tensor": [[-1.57, 0, 0.57], [0, -0.85, 0], [0.61, 0, -1.09]]}, {"site": "F2", "mean": -1.18, "tensor": [[-1.06, -0.32, -0.26], [-0.31, -1.4, -0.48], [-0.28, -0.52, -1.06]]}], "infrared_active_frequencies_cm-1": [68, 73, 73, 135, 136, 163, 196, 237, 244, 471, 496, 514], "permittivity_that_each_adds": [1.35, 1.84, 1.84, 0.07, 0.04, 0.0, 0.19, 0.12, 0.09, 0.22, 0.25, 0.23], "other_optical_frequencies_cm-1": [40, 43, 51, 54, 66, 70, 164, 171, 217, 286, 309, 569], "highest_polar_longitudinal_frequency_cm-1": 587}, "structure": {"cell": {"a": 10.759, "b": 6.441, "c": 4.997, "beta": 90.63}, "sites": [["Cs", "4i", 0.3353, 0, 0.2988], ["Nb", "2a", 0, 0, 0], ["F", "4i", 0.1422, 0, 0.7625], ["F", "8j", 0.0778, 0.2312, 0.214]], "relaxed_in": "r²SCAN", "starting_structure": "a calculated one from the Materials Project"}, "ground_state": {"method": "r²SCAN", "program": "dft", "energy_above_hull_meV_per_atom": 0, "magnetic_order": "ferromagnetic", "kind_of_order_is_decided_in_this_method": false}, "notes_on_the_results": {"notes": ["Perturbation theory here doesn't take r²SCAN with spin, so the crystal was relaxed again in PBEsol+U, with a U of 3.5 eV on Nb. These results are for that crystal, and the structure that is given is the one from which it began. The new cell is 0.7% smaller, and its gap on the k-mesh is 2.10 eV.", "Of the 6.25 that the ions add to the mean permittivity, 1.84 comes from the vibration at 73 cm⁻¹ (kinetic energy 42% Cs, 40% F and 18% Nb), 1.84 from that at 73 cm⁻¹ (42% Cs, 41% F and 17% Nb) and 1.35 from that at 68 cm⁻¹ (44% Cs, 31% F and 26% Nb). The polar vibrations' mean frequency, weighted by what each adds and taken over inverse squares, is 79 cm⁻¹.", "The lowest optical vibration's kinetic energy is 65% F and 35% Cs, and the highest one's 100% F.", "The structure's symmetry forbids piezoelectricity.", "The remaining notes are on the crystal's structure and ground state.", "The crystal's relaxation began in space group P-3m1 with 9 atoms in the primitive cell, and didn't keep that symmetry.", "The magnetic order is undecided, since the lowest states are too close to rank with confidence.", "Without a U, the gap in r²SCAN of a compound with moments on an open d shell can be several times too narrow."]}, "run_times": {"this_property": ["PBEsol+U single point, 4 runs (9 atoms, spin-polarised): from 7 s (50 k-points) to 48 s (30 k-points, light settings) on 4 vCPUs, summing to 74 s.", "PBEsol+U search for the lowest filling of the orbitals, 2 runs (9 atoms, 18 k-points, spin-polarised, light settings): 37 to 52 s each on 4 vCPUs.", "PBEsol+U relaxation, stopped by an error (9 atoms, 50 k-points, spin-polarised, 30 steps): 4.9 min on 4 vCPUs (AMD EPYC).", "PBEsol+U relaxation (9 atoms, 48 k-points, spin-polarised, 2 steps): 36 s on 4 vCPUs (AMD EPYC).", "PBEsol+U relaxation (9 atoms, 243 k-points, spin-polarised, 2 steps): 42 s on 16 vCPUs (AMD EPYC).", "PBEsol+U single point with band energies (9 atoms, 243 k-points, bands at 109 k-points, spin-polarised): 20 s on 16 vCPUs (AMD EPYC).", "PBEsol+U single point with band energies (9 atoms, 243 k-points, bands at 27 k-points, spin-polarised): 49 s on 4 vCPUs (AMD EPYC).", "PBEsol+U DFPT Γ-point phonons, permittivity and Born charges with their ground state (9 atoms, 96 k-points, 384-point k-mesh for the field's response in a reduced basis, spin-polarised): 6.2 min on 16 vCPUs (AMD EPYC).", "Together these used 2.5 vCPU-hours."]}}